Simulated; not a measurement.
{"formula": "Al4C2SeS", "space_group": "I-4", "property": "band gap under pressure", "method": {"name": "r²SCAN, from cells of slightly less and more volume with the shape and atoms relaxed, at 0 K", "program": "dft", "known_error": "In our tests of r²SCAN on nine mostly stiff crystals without moments, the gap's dE/d ln V was on average 1.0 eV from the measured one and its dE/dP 7 meV per GPa, though a soft crystal's error per GPa can be many times that."}, "notes": ["The remaining notes are on the crystal's structure and ground state.", "The gap in r²SCAN is typically 20 to 30% too narrow, by our tests."], "values": {"gap_slope_with_pressure_meV_per_GPa": -9.6, "gap_slope_with_log_volume_eV": 1.11, "least_direct_gap_slope_with_log_volume_eV": 1.11, "hydrostatic_bulk_modulus_GPa": 115}, "structure": {"cell": {"a": 5.099, "c": 9.741}, "sites": [["Al", "8g", 0.1685, 0.2448, 0.1273], ["C", "2a", 0, 0, 0], ["C", "2c", 0, 0.5, 0.25], ["Se", "2b", 0, 0, 0.5], ["S", "2d", 0, 0.5, 0.75]], "relaxed_in": "r²SCAN", "starting_structure": "a calculated one from the Open Quantum Materials Database"}, "ground_state": {"method": "r²SCAN", "program": "dft", "energy_above_hull_meV_per_atom": 7, "band_gap_eV": 1.87, "magnetic_order": "none"}, "notes_on_the_results": {"notes": ["With 2% less and more volume (steps of 0.02 in ln V), and the shape and atoms relaxed, the pressure changes by +2.40 and −2.21 GPa, which is a bulk modulus of 115 GPa. Each 1% of volume changes a by 0.34% and c by 0.33%.", "The r²SCAN gap changes by −23 meV when squeezed and by +21 meV when stretched, so dE/d ln V is 1.11 eV and dE/dP is −9.6 meV per GPa.", "The gap stays direct, so the least direct gap has nearly the same slope."]}, "run_times": {"this_property": ["r²SCAN relaxation in a fixed cell, 5 runs (8 atoms, 300 k-points): from 6 s (1 step) to 12 s (3 steps) on 16 vCPUs, summing to 41 s.", "r²SCAN single point with band energies, 3 runs (8 atoms, 75 k-points, bands at 24 k-points): 3 s each on 4 vCPUs (AMD EPYC), summing to 9 s.", "Together these used 12 vCPU-minutes."]}}